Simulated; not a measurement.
{"formula": "Cu3MgScSe4", "space_group": "P-43m", "property": "band gap", "method": {"name": "HSE06, without phonons or spin–orbit coupling, but for the values that name the coupling", "program": "dft", "known_error": "In our tests on 80 compounds of Cu or Ag, HSE06 missed the measured gap by 0.35 eV on average, and was usually too narrow."}, "values": {"band_gap_eV": 2.42, "gap_type": "direct", "valence_top_at": "Γ", "conduction_bottom_at": "Γ", "least_direct_gap_eV": 2.42, "band_gap_with_spin_orbit_eV": 2.4}, "structure": {"cell": {"a": 5.816}, "sites": [["Cu", "3c", 0, 0.5, 0.5], ["Mg", "1a", 0, 0, 0], ["Sc", "1b", 0.5, 0.5, 0.5], ["Se", "4e", 0.252, 0.252, 0.252]], "relaxed_in": "r²SCAN", "starting_structure": "a calculated one from the Alexandria database"}, "ground_state": {"method": "r²SCAN", "program": "dft", "energy_above_hull_meV_per_atom": 96, "band_gap_eV": 1.57, "magnetic_order": "none"}, "notes_on_the_results": {"notes": ["The gap with spin–orbit coupling is HSE06's, less the 0.02 eV that the coupling takes from the gap in r²SCAN on this structure."]}, "run_times": {"this_property": ["HSE06 single point with band energies (9 atoms, 54 k-points, bands at 2 k-points): 21 s on 16 vCPUs (AMD EPYC).", "r²SCAN+SOC single point with band energies (9 atoms, 54 k-points, with a search for the band edges over many further k-points): 28 s on 16 vCPUs (AMD EPYC).", "Together these used 13 vCPU-minutes.", "Of these, the runs added for a study of the band edges with spin–orbit coupling (methods run: r²SCAN+SOC) used 7.5 vCPU-minutes.", "A calculation may also rest on runs that weren't added for it."]}}